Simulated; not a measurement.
{"formula": "RbSnH3", "space_group": "Pnma", "property": "Mössbauer parameters", "of": {"nucleus": "119Sn"}, "method": {"name": "r²SCAN", "program": "dft", "known_error": "In our tests its isomer shifts missed 27 measured ones by 0.12 mm/s on average, and its splittings were typically a quarter off, and too large for tin(II)."}, "notes": ["The parameters are for atoms at rest. Velocities are for the γ ray of 23.87 keV. The splitting has the sign of eQVzz, for the excited level's tabulated quadrupole moment Q of −132 mb (Stone, IAEA, INDC(NDS)-0833, 2021).", "The isomer shift is against CaSnO₃ or SnO₂, from the density at the nucleus by a straight line that is fitted to the measured shifts of 27 sites. How well it ranks similar crystals hasn't been tested.", "Spin–orbit coupling is left out, which can move the gradients at and beside Sn. In our tests it moved some heavy elements' by next to nothing, and Bi's in Bi₂Se₃ by over half.", "The remaining notes are on the crystal's structure and ground state.", "The gap in r²SCAN is typically 20 to 30% too narrow, by our tests."], "structure": {"cell": {"a": 9.545, "b": 5.834, "c": 7.554}, "sites": [["Rb", "4c", 0.1819, 0.25, 0.1441], ["Sn", "4c", 0.0497, 0.25, 0.6451], ["H", "4c", 0.3662, 0.25, 0.8019], ["H", "8d", 0.0824, 0.0291, 0.8077]], "relaxed_in": "r²SCAN", "starting_structure": "a guess, made by putting other elements into a known structure and scaling its cell"}, "values": {"sites": {"Sn": {"isomer_shift_mm_per_s": 2.14, "quadrupole_splitting_mm_per_s": 2.0, "Vzz_1e21_V_per_m2": -24.1, "asymmetry": 0.07, "Vzz_axis": "at 52° to its shortest bond (to H)"}}}, "ground_state": {"method": "r²SCAN", "program": "dft", "energy_above_hull_meV_per_atom": 23, "magnetic_order": "none"}, "notes_on_the_results": {"notes": ["By Löwdin's projections, Sn's valence shell holds 1.50 s and 2.64 p electrons, of which the p orbital along the axis of Vzz holds 1.18 electrons, and the two across it 0.73 each on average. These counts move charge from anions to cations, so they compare only between sites with like neighbours, and to about 0.03 electron. In our tests such counts followed large changes of a gradient, but not always those of about 10%. In a few test crystals an s electron was worth about +3.6 mm/s of shift, and a p electron −0.4."]}, "run_times": {"this_property": ["r²SCAN single point with electric field gradients (20 atoms, 90 k-points): 24 s on 4 vCPUs (Intel Xeon).", "r²SCAN single point (20 atoms, 90 k-points): 31 s on 4 vCPUs (Intel Xeon).", "Together these used 3.7 vCPU-minutes."]}}